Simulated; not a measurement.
{"formula": "K3PrTm2Te6", "space_group": "C2/m", "property": "refractive index and optical absorption", "method": {"name": "r²SCAN+rVV10 by independent particles, moved to HSE06's gap, without excitons, local fields, phonons or spin–orbit coupling", "program": "our DFT code", "known_error": "We have no test with 4f electrons held in the core, and in our tests on 54 other crystals with direct gaps over 1.2 eV, it missed the refractive index measured below the gap by 3% on average."}, "notes": ["If p, d or f levels of Te form a band edge, spin–orbit coupling mixes them, which can brighten a weak or forbidden transition, though not one that parity forbids, and can shrink the spread between polarisations. The 4f electrons of Pr and Tm are held in the core, so every transition from or to them is missing, and the real crystal can absorb light below these onsets.", "The onsets share the error of HSE06's gap. In our tests on six semiconductors with 4f electrons in the core, HSE06's gap was narrower than the measured one, mostly an edge of absorption, by 0.35 eV on average and by up to 0.6.", "Coordinates of k are in the reciprocal axes of the conventional cell.", "The remaining notes are on the crystal's structure and ground state.", "Pr and Tm are calculated as trivalent, with their 4f electrons held in the core, so those moments and levels are left out. Their PAW files are pslibrary's, regenerated with an added f projector that was set by agreement with VASP.", "Tm's empty 4f level may really lie below the conduction band, and narrow the gap.", "The gap in r²SCAN+rVV10 is typically 20 to 30% too narrow, by our tests.", "With spin–orbit coupling a gap in r²SCAN+rVV10 is usually too narrow, so it needn't be nearer the real one than the gap without.", "The ground state's values with spin–orbit coupling are our DFT code's without it, plus the changes that VASP finds in r²SCAN, since our DFT code can't add it with our PAW files that hold 4f electrons in the core."], "caution": "Some of these results are doubtful; see the notes after them.", "structure": {"cell": {"a": 7.753, "b": 13.433, "c": 8.506, "beta": 107.73}, "sites": [["K", "2a", 0, 0, 0], ["K", "4g", 0, 0.3375, 0], ["Pr", "2d", 0, 0.5, 0.5], ["Tm", "4h", 0, 0.1673, 0.5], ["Te", "4i", 0.2244, 0, 0.711], ["Te", "8j", 0.2439, 0.3271, 0.7127]], "relaxed_in": "r²SCAN+rVV10", "starting_structure": "a calculated one from the Alexandria database"}, "values": {"refractive_index_at_long_wavelengths": 2.49, "electronic_permittivity": 6.22, "refractive_index_at_589_nm": 2.79, "refractive_index_at_589_nm_by_polarisation": {"perpendicular to the ab plane": 2.57, "along b": 2.89, "along a": 2.89}, "birefringence_at_long_wavelengths": 0.177, "birefringence_at_589_nm": 0.319, "abbe_number": null, "onset_of_direct_absorption_at_1_per_μm_eV": 2.82, "onset_above_band_gap_eV": 0.9, "onset_of_direct_absorption_at_10_per_μm_eV": 2.93, "direct_absorption_at_589_nm_per_μm": 0, "efficiency_of_an_ideal_solar_cell_0.5_μm_thick_by_direct_absorption_percent": 4.6}, "ground_state": {"method": "r²SCAN+rVV10", "program": "our DFT code", "energy_above_hull_meV_per_atom": 5, "magnetic_order_without_4f_moments": "none"}, "notes_on_the_results": {"notes": ["Every transition is moved up by 0.41 eV, which makes the least direct gap 2.58 eV, as in HSE06. The band gap in HSE06 is 1.92 eV, and without phonons nothing is absorbed between the two.", "The transition across r²SCAN+rVV10's least direct gap, at a point near k = (0, 0.84, 0), is forbidden or nearly so: its Kane energy 2|p|²/m is under 0.01 eV. The first transition at that point whose mean Kane energy is 1 eV or more lies 0.46 eV higher.", "Some polarisation reaches 1 per μm at 2.81 eV, and at 2.91 eV all of them do, a spread of 0.10 eV. The first polarisation lies at 7° from a and the last perpendicular to the ab plane, 81° apart.", "Up to 10 eV, the mean ε₂, smoothed by 0.1 eV, has peaks of 12 at 3.2 eV, 9.6 at 5.3 eV and 8.4 at 6.4 eV.", "The mean index rises by 0.3640 from 656 to 486 nm, for an Abbe number of 4.9, which doesn't count, since the crystal absorbs at or near those wavelengths.", "Sunlight (AM1.5G) offers 16.5 mA/cm² above the band gap of 1.92 eV, of which a film 500 nm thick on a mirror, with no reflection at its front, absorbs 3.2 by direct transitions. With only the radiative loss of a perfect absorber with that gap, a film's efficiency would be 4.6%. With so indirect a gap a real film also absorbs with a phonon's help, as silicon does, and could be far more efficient.", "Spin–orbit coupling, which is left out, narrows the least direct gap by an estimated 0.13 eV, and may move the onsets by as much.", "The remaining notes are on the crystal's structure and ground state.", "The ground state's band edges weren't searched for again with spin–orbit coupling, so its gap with that may be too wide."]}, "run_times": {"this_property": ["Our DFT code, HSE06 single point with band energies (12 atoms, 3×3×3 k-mesh, bands at 7 k-points): 7.0 min on 16 vCPUs (Intel Xeon).", "Our DFT code, r²SCAN+rVV10 single point with independent-particle optics (12 atoms, 45 k-points, 165 bands, k·p interpolation between the k-points): 4.2 min on 4 vCPUs (Intel Xeon).", "Our DFT code, r²SCAN+rVV10 single point with independent-particle optics (12 atoms, 45 k-points, 1 k-point for the optics, 40 empty bands): 86 s on 4 vCPUs (Intel Xeon).", "Together these used 2.2 vCPU-hours."]}}